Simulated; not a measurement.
{"formula": "Ba3SrRu2O9", "space_group": "C2/c", "property": "surface energy and band edges", "of": {"face": "(1 1 0)", "termination": "BaO (out of BaRuO), with Ba (out of BaRu) at 0.12 Å, O at 0.49 Å, 2 O at 1.01 Å, Ru (out of BaRu) at 1.67 Å, Ru (out of BaRuO) at 1.90 Å and 2 O at 2.34 Å beneath it as cut"}, "method": {"name": "r²SCAN on a slab", "program": "dft"}, "notes": ["The cut isn't flat, but goes round some atoms.", "The slab is bare and stoichiometric. A learned potential (PET-OMat) chose its cut and starting positions, from which r²SCAN relaxed it.", "The remaining notes are on the crystal's structure and ground state.", "r²SCAN can choose the wrong magnetic order, or give one to a crystal that really has none."], "caution": "Some of these results are doubtful; see the notes after them.", "structure": {"cell": {"a": 5.999, "b": 10.322, "c": 15.073, "beta": 92.1}, "sites": [["Ba", "4e", 0, 0.0071, 0.25], ["Ba", "8f", 0.01, 0.3346, 0.6025], ["Sr", "4a", 0, 0, 0], ["Ru", "8f", 0.0224, 0.3333, 0.1608], ["O", "4e", 0, 0.485, 0.25], ["O", "8f", 0.0492, 0.1759, 0.0995], ["O", "8f", 0.1785, 0.4057, 0.4241], ["O", "8f", 0.222, 0.2613, 0.2638], ["O", "8f", 0.2249, 0.0935, 0.8908]], "relaxed_in": "r²SCAN", "starting_structure": "a calculated one from the Materials Project", "slab": {"atoms": 90, "thickness_A": 15.6, "surface_cell": {"a": 5.97, "b": 15.07, "gamma": 91.1}}}, "values": {"surface_energy_J_per_m2": null, "ionisation_energy_eV": null, "electron_affinity_eV": null}, "ground_state": {"method": "r²SCAN", "program": "dft", "energy_above_hull_meV_per_atom": 0, "magnetic_order": "antiferromagnetic"}, "notes_on_the_results": {"notes": ["More than 3.5 Å below the face, neighbouring atoms move 0.8 Å against each other as the slab relaxes, so it may no longer be a piece of this crystal. So its figures are unreliable, and none is given as a value.", "The cut breaks 24.5 Ba–O (2.68 to 3.24 Å) and 4.4 Sr–O (2.37 to 2.41 Å) bonds per nm², besides 5.6 Ba–O (3.47 Å) contacts, for the two new faces together.", "The remaining notes are on the crystal's structure and ground state.", "Without a U, the gap in r²SCAN of a compound with moments on an open d shell can be several times too narrow.", "The ground state leaves out spin–orbit coupling, which is strong on Ru, and can change or remove the moments, and with them the order and any gap."], "on_the_method": {"known_error": "None applies, since it gives no value."}}, "run_times": {"this_property": ["The learned potential PET-OMat, first guess at the structure, which DFT may not use (30 atoms): 15 s on 4 vCPUs (AMD EPYC).", "The learned potential PET-OMat, screening and relaxations of candidate slabs, 4 runs: from 3.3 min (at most 96 atoms, 1 face) to 10 min (at most 96 atoms, 12 faces) on 16 vCPUs (AMD EPYC), summing to 22 min.", "r²SCAN relaxation in a fixed cell, 6 runs (6 k-points, spin-polarised, cell with vacuum): from 1.9 min (60 atoms, 9 steps) to 4.6 min (120 atoms, 6 steps) on 16 vCPUs (AMD EPYC), summing to 21 min.", "r²SCAN single point, 11 runs (spin-polarised): from 23 s (30 atoms, 40 k-points) to 3.0 min (120 atoms, 8 k-points, cell with vacuum) on 16 vCPUs (AMD EPYC), summing to 17 min.", "r²SCAN single point with band energies, 3 runs (spin-polarised): from 20 s (30 atoms, 24 k-points, bands at 1 k-point) to 11 min (120 atoms, 8 k-points, bands at 22 k-points, cell with vacuum) on 16 vCPUs (AMD EPYC), summing to 21 min.", "HSE06 single point with band energies (30 atoms, 24 k-points, bands at 2 k-points, spin-polarised): 2.8 min on 16 vCPUs (AMD EPYC).", "HSE06 single point, 2 runs (90 atoms, 3 k-points, spin-polarised, cell with vacuum): 6.4 to 7.3 min each on 16 vCPUs (AMD EPYC).", "Together these used 26 vCPU-hours.", "These runs were for 4 cuts of its faces together."]}}